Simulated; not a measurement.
{"formula": "Co3S4", "space_group": "Fd-3m", "property": "magnetic ordering temperature, exchange couplings and magnons", "method": {"name": "r²SCAN linear response, with a classical Monte Carlo", "program": "The DFT code and UppASD 6.0.2"}, "notes": ["The spins are turned slightly, with all the electrons free to relax, and the energy is mapped on E = −Σ J e·e over pairs of unit vectors, so a positive J favours parallel spins.", "The magnons are from linear spin-wave theory without anisotropy.", "The Curie–Weiss temperature is much rougher than an ordering temperature, and can have the wrong sign where couplings compete.", "A coupling's neighbours are the number of such pairs that an atom of its first site has, on average.", "With the same couplings, quantum spins S would have mean-field and Curie–Weiss temperatures (S + 1)/S times as large as these classical ones.", "An element's sites are numbered as they come in the structure.", "The remaining notes are on the crystal's structure and ground state.", "r²SCAN's large moments can open a gap in a chalcogenide or pnictide of Fe, Co or Ni that is really a metal, as FeSe is, though a real gap may also be over twice as wide.", "r²SCAN can choose the wrong magnetic order, or give one to a crystal that really has none."], "caution": "Some of these results are doubtful; see the notes after them.", "values": {"neel_temperature_K": 230, "mean_field_temperature_K": 329, "curie_weiss_temperature_K": -289, "model_keeps_the_order": true, "magnon_bandwidth_meV": 64, "fastest_magnon_speed_km_per_s": 27, "mean_spins_with_what_they_induce_μB": {"Co1": 2.6}, "chief_couplings": [{"pair": "Co1–Co1", "distance_Å": 4.09, "neighbours": 4, "spins": "opposed", "J_meV": -19.6}, {"pair": "Co1–Co1", "distance_Å": 6.68, "neighbours": 12, "spins": "parallel", "J_meV": -0.07}, {"pair": "Co1–Co1", "distance_Å": 9.45, "neighbours": 6, "spins": "parallel", "J_meV": 1.4}]}, "structure": {"origin_choice": 2, "cell": {"a": 9.446}, "sites": [["Co", "8a", 0.125, 0.125, 0.125], ["Co", "16d", 0.5, 0.5, 0.5], ["S", "32e", 0.2618, 0.2618, 0.2618]], "relaxed_in": "r²SCAN", "starting_structure": "a measured one from the Crystallography Open Database"}, "ground_state": {"method": "r²SCAN", "program": "dft", "energy_above_hull_meV_per_atom": 0, "magnetic_order": "antiferromagnetic"}, "notes_on_the_results": {"notes": ["In this calculation it is an insulator, with a gap of 0.60 eV. That is judged on a k-mesh, between whose points so narrow a gap may close.", "All of one atom's couplings add up to: Co1 +85.1 meV. In such a sum each counts as positive where it favours this order. The model fades them out between 7 and 14 Å, and each sum is of the faded ones, though the chief couplings are given whole. In the model, parallel spins lie 80 meV per spin above this order, with the structure held.", "In the model this order is stable against every small turn, so no spiral, canting or other order lies lower.", "The response is on a k-mesh of 125 points, with a smearing of 0.05 eV."]}, "run_times": {"this_property": ["r²SCAN single point (14 atoms, 4×4×4 k-mesh, spin-polarised, light settings): 25 s on 4 vCPUs (Intel Xeon).", "r²SCAN single point with exchange couplings (14 atoms, 5×5×5 k-mesh, spin-polarised): 2.8 min on 16 vCPUs (Intel Xeon).", "UppASD, classical Heisenberg Monte Carlo temperature scan with the model's ground state and spin waves (2 spins and 122 couplings per cell, supercells of some thousands of spins): 2.2 min on 2 vCPUs (AMD EPYC).", "Together these used 51 vCPU-minutes."]}}